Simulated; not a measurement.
{"formula": "Rb2PtHgH6", "space_group": "P-3m1", "property": "relaxed structure and formation energy", "method": {"name": "r²SCAN+rVV10", "program": "dft", "known_error": "On layered crystals in our tests, it missed measured formation enthalpies by 0.08 eV per atom and volumes by 1.9% on average. Its competing phases and elements may have used any of our builds. Put on one zero, their energies agreed within 0.13 meV per atom in nine of ten, but about one magnetic run in fifty ended in another state."}, "notes": ["The values with spin–orbit coupling rest on a further run, with no atom moved. All the others leave it out.", "The hull is built from a list of measured and predicted phases of these elements, in the same method. Most of those were relaxed by a learned potential and then loosely by DFT, which in a few left the potential's cell as it was.", "In our tests the cohesive energies of 22 transition metals missed by 0.4 eV per atom on average, and a compound carries its elements' errors in proportion.", "The formation energy leaves out zero-point energy, which matters with so much hydrogen.", "The formation energy is relative to bcc Rb, fcc Pt, solid Hg and H₂ molecules.", "Our list of phases has no other structure of this formula, so none was compared.", "The gap in r²SCAN+rVV10 is typically 20 to 30% too narrow, by our tests."], "structure": {"cell": {"a": 5.655, "c": 7.794}, "sites": [["Rb", "2d", "1/3", "2/3", 0.1815], ["Pt", "1a", 0, 0, 0], ["Hg", "1b", 0, 0, 0.5], ["H", "6i", 0.1369, 0.8631, 0.8786]], "relaxed_in": "r²SCAN+rVV10", "before_relaxation": {"source": "a calculated one from the Alexandria database", "space_group": "P-3m1", "cell": {"a": 5.679, "c": 7.875}, "sites": [["Rb", "2d", "1/3", "2/3", 0.1809], ["Pt", "1a", 0, 0, 0], ["Hg", "1b", 0, 0, 0.5], ["H", "6i", 0.1375, 0.8625, 0.8785]]}}, "values": {"formation_energy_eV_per_atom": -0.317, "energy_above_hull_meV_per_atom": 104, "cohesive_energy_eV_per_atom": 2.57, "band_gap_eV": 2.33, "gap_is_direct": false, "least_direct_gap_eV": 2.4, "density_g_per_cm3": 4.41, "volume_Å3_per_atom": 21.58, "magnetic_order": "none", "formation_energy_with_spin_orbit_eV_per_atom": -0.311, "band_gap_with_spin_orbit_eV": 2.25, "least_direct_gap_with_spin_orbit_eV": 2.3, "dimensions_of_bonding": 2, "is_polar": false, "nearest_neighbours_Å": {"Pt–H": 1.64, "Rb–H": 2.88, "Hg–H": 3.24}, "neighbours": {"Rb": "9 H (6 at 2.88 and 3 at 3.05 Å), 3 Pt at 3.56 Å and 3 Hg at 4.10 Å", "Pt": "6 H at 1.64 Å [PtH₆ octahedron]", "Hg": "6 H at 3.24 Å, 2 Pt at 3.90 Å and 6 Rb at 4.10 Å", "H": "1 Pt at 1.64 Å, 3 Rb (2 at 2.88 and 1 at 3.05 Å) and 1 Hg at 3.24 Å"}, "lowest_mixture_of_other_formulas": [{"formula": "Rb2PtH6", "space_group": "Fm-3m", "share_of_atoms": 0.9, "formation_energy_eV_per_atom": -0.467, "structure_is_from": "the Materials Project"}, {"formula": "Hg", "share_of_atoms": 0.1}], "energy_above_that_mixture_meV_per_atom": 104}, "notes_on_the_results": {"notes": ["DFT reaches this structure both by itself and after a learned potential has taken the relaxation's first steps. No distortion of lower symmetry was looked for, except any that an order of spins or orbitals brings, so the crystal may be unstable against one.", "Through its 6 H, Pt shares faces with 2 Hg. Through its 6 H, Hg shares faces with 2 Pt. That count leaves out Rb.", "The strongest bonds, judged by their lengths, form layers and single Hg atoms, and the shortest contact between those is Hg–H at 3.24 Å. Between atoms other than H it is Pt–Hg at 3.90 Å.", "No moments survive from a start with parallel spins.", "The band gap is indirect, from H to L. The least direct gap lies at L."]}, "run_times": {"relaxation_and_ground_state": ["The learned potential PET-MAD, first guess at the structure, which DFT may not use (10 atoms): 16 s on 4 vCPUs (Intel Xeon).", "r²SCAN+rVV10 single point, 3 runs (10 atoms): from 6 s (36 k-points) to 8 s (48 k-points, spin-polarised) on 4 vCPUs (Intel Xeon), summing to 21 s.", "r²SCAN+rVV10 relaxation, 3 runs (10 atoms): from 12 s (36 k-points, 4 steps) to 14 s (48 k-points, 7 steps) on 4 vCPUs (Intel Xeon), summing to 39 s.", "r²SCAN+rVV10 relaxation (10 atoms, 240 k-points, 2 steps): 8 s on 16 vCPUs (Intel Xeon).", "r²SCAN+rVV10 single point with band energies, 2 runs (10 atoms, 48 k-points): 7 s (bands at 10 k-points) and 17 s (bands at 40 k-points) on 4 vCPUs (Intel Xeon).", "r²SCAN+rVV10+SOC single point with band energies (10 atoms, 36 k-points, bands at 10 k-points): 3 s on 16 vCPUs (AMD EPYC).", "Together these used 9.6 vCPU-minutes."]}}